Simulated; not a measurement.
{"formula": "BiTeO4", "space_group": "C2", "property": "point defect", "of": {"defect": "Te vacancy", "site": ["Te", "4c", 0.2328, 0.6301, 0.6354]}, "method": {"name": "r²SCAN supercell at one k-point, searched from several starting structures in PBEsol, corrected for its size, and set against HSE06's band edges", "program": "VASP 6.6.1, with our DFT code for the band edges and the permittivity, and pydefect 0.10.1 for the correction", "known_error": "Seven anion vacancies' levels were 0.6 eV from measured ones on average; formation energies were 0.5 eV off for Schottky and Frenkel pairs, nearly all in halides, and a like calculation of neutral oxygen vacancies was 0.8 eV off."}, "notes": ["Charges from +2 to −2 were calculated, in a supercell of 72 atoms whose images lie 10.3 Å apart. There, at one mean-value k-point, away from Γ, VASP relaxed 19 defect structures with PBEsol, and then, with r²SCAN, the best at each charge that the defect held. A relaxation stops, often at its first step in the second functional, once it is predicted to gain under 4 meV more in the first or 8 meV in the second, and that gain is counted. One that runs out of steps may have up to 50 meV left. The size correction (after Kumagai and Oba) uses a static permittivity of 24 to 67 by axis.", "O₂ is taken as no richer than at 1000 K and 1 bar, and all else is at 0 K.", "Only the nearest neighbours are listed, so longer bonds may be left out. In such a compound of Bi, HSE06's gap may be too wide as well as too narrow, and the levels' depths err with it. The edges' error also passes into the formation energies of charged states, and of those with a shallow or localised carrier.", "The remaining notes are on the crystal's structure and ground state.", "With spin–orbit coupling a gap in r²SCAN is usually too narrow, so it needn't be nearer the real one than the gap without."], "caution": "Some of these results are doubtful; see the notes after them.", "values": {"host_band_gap_eV": 3.74, "stable_charges": [1, -1, -2], "further_charges_may_be_stable": true, "transition_levels": [{"charges": "+1/-1", "above_valence_band_eV": 1.27, "below_conduction_band_eV": 2.47}, {"charges": "-1/-2", "above_valence_band_eV": 1.98, "below_conduction_band_eV": 1.76}], "formation_energy_with_fermi_level_at_valence_band_top_eV": {"+1": 4.43, "0": 5.73, "-1": 6.98, "-2": 8.96}, "formation_energy_with_fermi_level_in_mid_gap_eV": 5.11, "growth_for_these_energies": {"favours_the_defect": "most", "chemical_potentials_from_elements_at_0_K_eV": {"Te": -1.11}, "in_equilibrium_with": ["O₂ gas at 1000 K and 1 bar", "solid Bi₆Te₂O₁₅"]}, "opposite_growth": {"chemical_potentials_from_elements_at_0_K_eV": {"Te": -0.84}, "in_equilibrium_with": ["solid Bi₂Te₃O₈(TeO₃) from the Materials Project", "solid Bi₂O(TeO₃)₂ from the Materials Project"], "adds_to_formation_energy_eV": 0.27}, "unpaired_electrons": {"+1": 1, "-1": 1, "-2": 0}, "capture_of_a_carrier": {"charge_before": -2, "captures": "hole", "zero_phonon_line_eV": 1.98, "relaxation_energy_eV": 1.03, "mean_phonon_energy_meV": 49, "huang_rhys_factor": 21.1, "classical_barrier_to_nonradiative_capture_eV": 0.22, "emission_peak_if_radiative_eV": 0.95, "emission_width_at_300_K_eV": 0.62}}, "structure": {"cell": {"a": 12.788, "b": 5.608, "c": 10.306, "beta": 114.56}, "sites": [["Bi", "2a", 0, 0, 0], ["Bi", "2b", 0, 0.0673, 0.5], ["Bi", "4c", 0.2251, 0.5085, 0.0986], ["Te", "4c", -0.0006, 0.552, 0.2493], ["Te", "4c", 0.2328, 0.6301, 0.6354], ["O", "4c", 0.0685, 0.767, 0.4058], ["O", "4c", 0.0784, 0.331, 0.9065], ["O", "4c", 0.1003, 0.6675, 0.1662], ["O", "4c", 0.0989, 0.3019, 0.3584], ["O", "4c", 0.1033, 0.7924, 0.874], ["O", "4c", 0.111, 0.4527, 0.6699], ["O", "4c", 0.1833, 0.9416, 0.6541], ["O", "4c", 0.1849, 0.148, 0.1585]], "relaxed_in": "r²SCAN", "starting_structure": "a calculated one from the Alexandria database"}, "ground_state": {"method": "r²SCAN", "program": "our DFT code", "energy_above_hull_meV_per_atom": 0, "magnetic_order": "none"}, "notes_on_the_results": {"notes": ["Aligned by the mean electrostatic potential, HSE06's valence-band top lies 0.51 eV below r²SCAN's, and its conduction-band bottom 0.27 eV above r²SCAN's, whose gap is 2.96 eV with the supercell's settings. These values leave out spin–orbit coupling, which narrows the ground state's gap by 0.18 eV. Unless it is said below, a deep level stays put while those edges move, so its depth changes by that edge's shift.", "The level (+1/−1) takes more than one electron at once, but there the charge 0 lies 0.03 eV higher, so near that a negative U isn't shown.", "At a charge of −1, with one unpaired electron and 87% of the atoms' spin on two O, one O atom nearby moves 1.4 Å towards the site, and then has 1 O at 1.36 Å. At a charge of +1, with one unpaired electron and 76% of the atoms' spin on two O, one O atom nearby moves 1.6 Å, into the empty site, and then has 2 O at 1.32 to 1.43 Å. At a charge of −2, one O atom nearby moves 1.3 Å towards the site, and then has 1 O at 1.49 Å.", "At a charge of 0 it or the atoms near it can rearrange, but the best such structure that was found misses being stable by 0.03 eV where it comes nearest: one O atom nearby moves 1.6 Å, and then has 2 O at 1.45 Å.", "At a charge of −2 the defect can capture a hole from the valence-band top, which frees 1.98 eV. The atoms then move, by 3.8 amu^½ Å in mass-weighted distance, and give 1.03 eV to phonons, so the emission peaks at 0.95 eV. Of that relaxation, 0.28 eV is the correction for the cell's size, mostly for the ions' polarisation beyond it. The motion and its forces are only those within the cell. By the forces that set off that motion, the phonons' mean energy is 49 meV, and so the Huang–Rhys factor is 21. That makes the band 0.53 eV wide at half its height in the cold, and 0.62 eV at 300 K. The two states' parabolas cross 0.22 eV up, which is the classical barrier to capture without light. Any error in HSE06's gap passes into these energies. Stiff modes rule the phonons' mean energy, so the Huang–Rhys factor is a lower bound. In our tests in GaN, this method's emission peaks were 0.15 to 0.9 eV too low.", "It didn't settle on every site, so a lower one may have been missed.", "These further numbers aren't settled. A state at a charge of +2 isn't counted, since a carrier is too loosely held for this method to be trusted on its energy. If it is counted, then by r²SCAN's own states, at +2, +1, 0, −1 and −2, (+2/+1) lies 0.14 eV above the valence-band top. A carrier in a wide orbital is counted from its band edge there, and moves with it from r²SCAN to HSE06. The energy of so spread a hole depends on the cell. At its one k-point, the perfect crystal's highest filled level lies 0.12 eV below the valence-band top.", "A separate search, for the crystal's doping limits or its neutral vacancies, which our DFT code relaxed from a learned potential's guesses, found this defect lower, with a formation energy at the valence-band top of 4.84 eV at a charge of 0, 10.05 eV at −3, 11.24 eV at −4 and 16.79 eV at −6, though perhaps on another site. So a stable charge or a level may be missing or wrong here.", "Another form of this crystal is 4 meV per atom lower, so this one may be unstable to a distortion that this supercell can't hold.", "The remaining notes are on the crystal's structure and ground state.", "Without spin–orbit coupling, a wide gap in r²SCAN of an oxide of Bi is typically within about 10% of the measured edge of absorption."]}, "run_times": {"this_property": ["Our DFT code, r²SCAN single point (24 atoms, 30 k-points): 22 s on 4 vCPUs (AMD EPYC).", "Our DFT code, HSE06 single point with band energies (24 atoms, 30 k-points, bands at 4 k-points): 3.7 min on 16 vCPUs (AMD EPYC).", "Our DFT code, r²SCAN single point with band energies (24 atoms, 60 k-points, bands at 4 k-points): 12 s on 16 vCPUs (AMD EPYC).", "Our DFT code, r²SCAN DFPT Γ-point phonons, permittivity and Born charges with their ground state (24 atoms, 30 k-points, further k-points of its own for the field's response): 97 s on 16 vCPUs (AMD EPYC).", "pydefect, finite-size charge corrections, 21 runs: 2 to 3 s each on 4 vCPUs, summing to 47 s.", "Its runs, timed or not, include those on the perfect crystal, and any on an element, but not those behind its hull of competing phases."]}}